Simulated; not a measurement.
{"formula": "Y2ScZnO", "space_group": "P4/mmm", "property": "relaxed structure and formation energy", "method": {"name": "r²SCAN", "program": "dft", "known_error": "On compounds other than oxides and halides in our tests, it missed measured formation enthalpies by 0.06 eV per atom and volumes by 1.6% on average. Its competing phases and elements may have used any of our builds. Put on one zero, their energies agreed within 0.13 meV per atom in nine of ten, but about one magnetic run in fifty ended in another state."}, "notes": ["A learned potential took the relaxation's first steps, and DFT finished it. No distortion of lower symmetry was looked for, except any that an order of spins or orbitals brings, so the crystal may be unstable against one.", "The hull is built from a list of measured and predicted phases of these elements, in the same method. Most of those were relaxed by a learned potential and then loosely by DFT, which in a few left the potential's cell as it was.", "In our tests the cohesive energies of 22 transition metals missed by 0.4 eV per atom on average, and a compound carries its elements' errors in proportion.", "The states at the Fermi level are averaged over about 0.1 eV.", "Our list of phases has no other structure of this formula, so none was compared."], "structure": {"cell": {"a": 4.707, "c": 4.386}, "sites": [["Y", "2e", 0, 0.5, 0.5], ["Sc", "1a", 0, 0, 0], ["Zn", "1c", 0.5, 0.5, 0], ["O", "1b", 0, 0, 0.5]], "relaxed_in": "r²SCAN", "before_relaxation": {"source": "a calculated one from the Alexandria database", "space_group": "P4/mmm", "cell": {"a": 4.743, "c": 4.402}, "sites": [["Y", "2e", 0, 0.5, 0.5], ["Sc", "1a", 0, 0, 0], ["Zn", "1c", 0.5, 0.5, 0], ["O", "1b", 0, 0, 0.5]]}}, "values": {"formation_energy_eV_per_atom": -1.419, "energy_above_hull_meV_per_atom": 56, "cohesive_energy_eV_per_atom": 4.74, "band_gap_eV": 0.0, "states_at_fermi_level_per_eV_per_atom": 0.44, "unenhanced_sommerfeld_coefficient_mJ_per_K2_per_mol_of_atoms": 1.04, "density_g_per_cm3": 5.2, "volume_Å3_per_atom": 19.43, "magnetic_order": "none", "dimensions_of_bonding": 3, "is_polar": false, "nearest_neighbours_Å": {"Sc–O": 2.19, "Y–O": 2.35, "Y–Zn": 3.22}, "neighbours": {"Y": "2 O at 2.35 Å (180° apart), 4 Sc at 3.22 Å, 4 Zn at 3.22 Å and 4 Y at 3.33 Å", "Sc": "2 O at 2.19 Å (180° apart), 8 Y at 3.22 Å and 4 Zn at 3.33 Å", "Zn": "8 Y at 3.22 Å and 4 Sc at 3.33 Å [cuboctahedron]", "O": "2 Sc at 2.19 Å and 4 Y at 2.35 Å [OSc₂Y₄ octahedron]"}, "lowest_mixture_of_other_formulas": [{"formula": "Y2Zn", "space_group": "Pnma", "share_of_atoms": 0.4, "formation_energy_eV_per_atom": -0.273, "structure_is_from": "OQMD"}, {"formula": "Sc3ZnO", "space_group": "Pm-3m", "share_of_atoms": 0.333, "formation_energy_eV_per_atom": -1.517, "structure_is_from": "OQMD"}, {"formula": "Y2O3", "space_group": "Ia-3", "share_of_atoms": 0.222, "formation_energy_eV_per_atom": -3.871, "structure_is_from": "the Materials Project"}, {"formula": "Y", "share_of_atoms": 0.044}], "energy_above_that_mixture_meV_per_atom": 56}, "notes_on_the_results": {"notes": ["The formation energy is relative to hcp Y (ferromagnetic in r²SCAN, unlike the real metal; the moments lower that metal by about 40 meV per Y atom), hcp Sc (ferromagnetic in r²SCAN, unlike the real metal; the moments lower that metal by about 40 meV per Sc atom), hcp Zn and O₂ molecules.", "No lower state came from starting with parallel or opposed spins."]}, "run_times": {"relaxation_and_ground_state": ["The learned potential PET-MAD, first guess at the structure, which DFT may not use (5 atoms): 14 s on 4 vCPUs (AMD EPYC).", "r²SCAN single point, 12 runs: from 6 s (5 atoms, 392 k-points, light settings) to 21 s (10 atoms, 160 k-points, spin-polarised, light settings) on 4 vCPUs (AMD EPYC), summing to 2.1 min.", "r²SCAN relaxation (5 atoms, 384 k-points, 6 steps): 12 s on 4 vCPUs (AMD EPYC).", "r²SCAN single point with band energies (5 atoms, 432 k-points, bands at 201 k-points): 14 s on 4 vCPUs (AMD EPYC).", "Together these used 11 vCPU-minutes."]}}